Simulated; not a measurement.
{"formula": "BaSrAgZn", "space_group": "F-43m", "property": "orbital make-up of the electronic states", "method": {"name": "r²SCAN, with Löwdin's projections of the states", "program": "our DFT code", "known_error": "In our tests on 61 crystals, our DFT code and VASP agreed within 0.05 eV on a centre and 1 point on a share nine times in ten, but another choice of orbitals often changes a share by 10 to 60% of itself, and typically moves a centre by 0.1 eV, or by 0.3 for an early metal's d and 0.7 for a metal's p."}, "notes": ["Our DFT code projects the states on free atoms' orbitals, made orthogonal by Löwdin's method, and our own script averages over energy, so counts and shares are approximate.", "A shell's centre is the mean energy of the middle 80% of its filled states, over all its element's atoms, and its marks are the means around their 10% and 90% points. Its count includes its share of the bonds, so a formally empty shell has one too.", "In our tests against measurement (in arXiv:1505.05245 and arXiv:2007.11150), r²SCAN put the d states of Zn and Cd 1.6 to 3.2 eV too high.", "Energies are from the Fermi level, and states are counted down to −12 eV, or −17 for Ba 5p and Zn 3d. A shell may have gaps between its marks, so its centre is a mean and needn't be a level. Weight in a distant band can pull a mark far out, and the centre too.", "Densities of states are of both spins, and are converged to about 5%, except beside narrow peaks and in dips. Those at the Fermi level are averaged over about 0.1 eV, so beside a steep edge they take in its tail.", "The rest of the states lies in shells that aren't named, such as most elements' outer s, or in no orbital, as between the atoms. Most metals' empty p shells aren't projected on, so their neighbours' counts and shares take in part of that weight.", "The empty d shells of Ba and Sr are projected on for the shares, and not for the counts.", "The d shells of Ba and Sr are wide enough to take in part of the neighbours' states, so their weight at the Fermi level can be too high.", "These states are calculated without spin–orbit coupling, which would split Ba 5p."], "values": {"filled_shells": {"Ba 5p": {"electrons_per_atom": 6.0, "centre_eV": -13.96, "lower_mark_eV": -14.0, "upper_mark_eV": -13.9}, "Ag 4d": {"electrons_per_atom": 9.9, "centre_eV": -4.74, "lower_mark_eV": -4.9, "upper_mark_eV": -4.6}, "Zn 3d": {"electrons_per_atom": 10.0, "centre_eV": -7.31, "lower_mark_eV": -7.4, "upper_mark_eV": -7.3}}, "states_at_the_fermi_level_per_eV_per_atom": 0.9, "mean_states_per_eV_per_atom_in_ranges_from_the_fermi_level": {"−1.5 to 0 eV": 0.49, "−0.3 to 0 eV": 0.8, "0 to 0.3 eV": 0.81, "0 to 1.5 eV": 0.71}, "shares_at_the_fermi_level_percent": {"Ba 5d": 30, "Sr 4d": 29, "Ag 4d": 1, "the rest": 39}, "states_at_the_fermi_level_per_eV_per_atom_of_its_element": {"Ba 5d": 1.09, "Sr 4d": 1.05, "Ag 4d": 0.047, "Zn 3d": 0.006}}, "structure": {"cell": {"a": 7.988}, "sites": [["Ba", "4a", 0, 0, 0], ["Sr", "4b", 0.5, 0.5, 0.5], ["Ag", "4c", 0.25, 0.25, 0.25], ["Zn", "4d", 0.75, 0.75, 0.75]], "relaxed_in": "r²SCAN", "starting_structure": "a calculated one from the Alexandria database"}, "ground_state": {"method": "r²SCAN", "program": "our DFT code", "energy_above_hull_meV_per_atom": 67, "magnetic_order": "none"}, "notes_on_the_results": {"notes": ["Within 1.5 eV of the Fermi level the density of states, per eV and atom and averaged over about 0.1 eV, is highest (0.92) at +1.35 eV. Within 1.5 eV of the Fermi level it is lowest (0.11) at the lower end of that range."]}, "run_times": {"this_property": ["Our DFT code, r²SCAN single point with density of states, 2 runs (4 atoms, 8×8×8 k-mesh, 14×14×14 k-mesh for the density of states): 32 s each on 4 vCPUs (Intel Xeon).", "Of these, the runs added for the analysis of the shells (methods run: r²SCAN) used 2.1 vCPU-minutes.", "Of these, the runs added for the analysis of the Fermi level (methods run: r²SCAN) used 2.1 vCPU-minutes.", "A calculation may also rest on runs that weren't added for it."]}}